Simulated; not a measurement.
{"material": "amorphous Al₁O₁.₂₉N₀.₁₄ on GaN", "family": "amorphous insulators on GaN and silicon carbide", "design": {"channel": "GaN", "host": "Al", "guest": null, "share": 0.4, "nitrogen": 0.1}, "what": "one cell of amorphous Al₁O₁.₂₉N₀.₁₄", "formula": "Al51N7O66", "method": "Quenched from the melt with the learned potential PET-MAD, which also gave the vibrations, and relaxed with its cell in r²SCAN (our DFT code). The gap with vibrations is from one snapshot, so its difference from the gap at rest is noisy. A gap is at Γ. It passes over one filled level for every 20 anions, and up to as many empty ones that are spread over fewer than ten atoms. Our DFT code is version 0.2.0, and VASP is version 6.6.1, in our patched build r10. PET-MAD gives forces in two ways, as the gradient of its energy and by a quicker direct prediction, which needn't agree with it. This cell was quenched with the gradient, and the glasses in the method's own check against measurements with the direct forces. The optical permittivity is from r²SCAN in VASP.", "check_against_measurements": {"summary": "Barriers for holes were compared with 18 photoemission values from three groups, mostly of simple oxides on GaN. A change of insulator within one group's values was 0.63 eV off, against 1.03 eV for predicting no change, but among the metal oxides alone it was hardly better than predicting no change. Barriers for electrons failed the same check (1.6 eV off, no better than no change), and oxynitrides, the interface's own dipole and the other properties are unchecked.", "properties": {"barrier for holes": {"bar": "missed, with an error in a change of 0.63 eV, where 0.5 was allowed and predicting no change gives 1.03", "least_change_taken_as_resolved": "0.65 eV"}}, "failed": {"barrier for electrons": "an error in a change of 1.63 eV, against a bar of 0.50 and 1.60 for predicting no change"}}, "known_limit": "Against 12 measured cases on GaN and SiC, ten of this method's conduction edges were within about 0.8 eV, as often high as low. MgO's was about 3 eV too low, and that of an oxide of Al and Ti 1.5 eV too high. So a change in the barrier for electrons between insulators was no better than predicting none.", "caveats": ["By our own rule, a cell is partly crystallised if its cations' strongest Bragg peak is over half a perfect crystal's. Glassy ones have 0.15 to 0.4 of it, and some lie between.", "The hybrid's gaps of these glasses can miss those of real films by about 2 eV either way. Silica's is 9.9 eV against a measured 8.9 (Afanas'ev and Stesmans, 2000), and MgO's barriers on GaN are 2.3 eV for holes and 0.1 for electrons, against a measured 1.2 and 2.8 (Supardan and colleagues, 2019)."], "quench_ps": 14.1, "partly_crystallised": false, "density_g_cm3": 3.148, "optical_permittivity_zz": 2.948, "gap_ev": {"r2scan": 4.256, "hse06": 5.197, "dielectric_dependent_pbe0": 6.765, "dielectric_dependent_pbe0_with_vibrations": 6.402}, "cations": {"Al": {"anions_around": 4.471, "median_bond_angstrom": 1.818}}, "largest_force_left_ev_angstrom": 0.026, "structure_from_learned_potential": {"lattice_angstrom": [[11.021, 0.0, 0.0], [0.0, 11.021, 0.0], [0.0, 0.0, 11.021]], "sites_fractional": [["O", 0.5184, 0.4174, 0.0603], ["O", 0.9711, 0.4498, 0.0638], ["O", 0.4261, 0.4467, 0.2606], ["O", 0.0929, 0.2577, 0.9789], ["Al", 0.4604, 0.1546, 0.2552], ["O", 0.3545, 0.6067, 0.0665], ["Al", 0.8522, 0.4425, 0.9359], ["O", 0.4593, 0.5039, 0.5243], ["Al", 0.6571, 0.7113, 0.3053], ["O", 0.3323, 0.5185, 0.7723], ["O", 0.9551, 0.6821, 0.7348], ["O", 0.2917, 0.4047, 0.9617], ["Al", 0.8411, 0.6388, 0.5178], ["N", 0.704, 0.6106, 0.6214], ["Al", 0.8689, 0.0649, 0.8317], ["O", 0.3491, 0.1807, 0.8377], ["Al", 0.3633, 0.3844, 0.1154], ["Al", 0.2879, 0.5759, 0.9202], ["Al", 0.0353, 0.9258, 0.4412], ["Al", 0.2402, 0.8524, 0.5868], ["Al", 0.3353, 0.352, 0.8078], ["Al", 0.7228, 0.2296, 0.308], ["Al", 0.9314, 0.3681, 0.4639], ["Al", 0.2663, 0.6951, 0.1708], ["O", 0.5286, 0.8033, 0.0451], ["Al", 0.2889, 0.038, 0.3951], ["Al", 0.157, 0.5868, 0.4995], ["O", 0.6479, 0.3419, 0.5781], ["Al", 0.584, 0.4265, 0.2107], ["O", 0.9584, 0.4, 0.8163], ["O", 0.0404, 0.2284, 0.2418], ["Al", 0.3565, 0.4947, 0.3916], ["O", 0.0034, 0.7732, 0.9785], ["O", 0.5273, 0.0183, 0.187], ["Al", 0.686, 0.9869, 0.1789], ["O", 0.299, 0.0053, 0.2348], ["Al", 0.4168, 0.1405, 0.9803], ["Al", 0.1795, 0.3528, 0.5823], ["O", 0.1224, 0.5548, 0.918], ["O", 0.8446, 0.8116, 0.531], ["O", 0.5716, 0.2692, 0.2698], ["O", 0.392, 0.7846, 0.2227], ["Al", 0.0228, 0.6917, 0.2891], ["Al", 0.7533, 0.9428, 0.4433], ["N", 0.5387, 0.7249, 0.4173], ["O", 0.3476, 0.308, 0.6173], ["O", 0.3832, 0.2186, 0.1191], ["O", 0.8533, 0.248, 0.4003], ["O", 0.2038, 0.401, 0.1651], ["O", 0.9749, 0.4505, 0.3307], ["O", 0.1761, 0.313, 0.7456], ["Al", 0.9914, 0.1556, 0.3864], ["Al", 0.5231, 0.8747, 0.6701], ["O", 0.3746, 0.986, 0.9888], ["O", 0.6149, 0.9359, 0.554], ["N", 0.4196, 0.1281, 0.4169], ["O", 0.8771, 0.4726, 0.5646], ["O", 0.2323, 0.0763, 0.6219], ["N", 0.0568, 0.01, 0.0905], ["Al", 0.4092, 0.9163, 0.1326], ["O", 0.0519, 0.2684, 0.5052], ["Al", 0.8816, 0.7516, 0.8755], ["Al", 0.1192, 0.017, 0.7162], ["Al", 0.594, 0.1912, 0.7847], ["O", 0.7399, 0.1328, 0.7774], ["Al", 0.6589, 0.6315, 0.7858], ["Al", 0.1513, 0.949, 0.2048], ["N", 0.5148, 0.3485, 0.7881], ["Al", 0.1156, 0.3736, 0.294], ["O", 0.7331, 0.3425, 0.985], ["O", 0.1187, 0.6327, 0.1725], ["O", 0.5064, 0.7067, 0.6817], ["O", 0.8837, 0.151, 0.9712], ["N", 0.2087, 0.4315, 0.431], ["O", 0.5641, 0.5868, 0.9121], ["O", 0.7409, 0.3996, 0.2441], ["Al", 0.5629, 0.631, 0.5426], ["O", 0.2526, 0.6911, 0.5928], ["Al", 0.6262, 0.8701, 0.9377], ["Al", 0.3902, 0.7658, 0.3773], ["Al", 0.3537, 0.6637, 0.7147], ["Al", 0.5981, 0.4206, 0.9157], ["O", 0.611, 0.6052, 0.1866], ["O", 0.3062, 0.8845, 0.4473], ["O", 0.2176, 0.8332, 0.0932], ["Al", 0.498, 0.3737, 0.6193], ["Al", 0.1261, 0.408, 0.0235], ["O", 0.5245, 0.9136, 0.8238], ["Al", 0.518, 0.6427, 0.0585], ["O", 0.5113, 0.1229, 0.6575], ["O", 0.7178, 0.9676, 0.021], ["Al", 0.0361, 0.5393, 0.7692], ["O", 0.6797, 0.0909, 0.4034], ["O", 0.7723, 0.615, 0.3738], ["O", 0.7193, 0.7663, 0.8524], ["Al", 0.728, 0.1774, 0.0152], ["Al", 0.8435, 0.5164, 0.2602], ["O", 0.1113, 0.5029, 0.6331], ["Al", 0.0497, 0.2651, 0.8252], ["O", 0.5747, 0.1615, 0.9482], ["N", 0.08, 0.8954, 0.6006], ["Al", 0.7411, 0.4489, 0.6462], ["O", 0.0077, 0.1225, 0.7643], ["O", 0.905, 0.0145, 0.4234], ["Al", 0.0112, 0.1619, 0.0842], ["O", 0.8681, 0.6034, 0.9444], ["Al", 0.3544, 0.1554, 0.6748], ["O", 0.2829, 0.6428, 0.3602], ["O", 0.1806, 0.9372, 0.8453], ["O", 0.3185, 0.7296, 0.8585], ["Al", 0.9433, 0.8263, 0.6588], ["O", 0.7523, 0.1379, 0.1747], ["O", 0.0729, 0.8423, 0.308], ["Al", 0.1071, 0.8946, 0.9868], ["Al", 0.3476, 0.8927, 0.8554], ["O", 0.9002, 0.6507, 0.1911], ["O", 0.9002, 0.907, 0.7938], ["O", 0.1262, 0.0522, 0.3865], ["Al", 0.5532, 0.0837, 0.5012], ["O", 0.7187, 0.8691, 0.2922], ["O", 0.3596, 0.8886, 0.6861], ["O", 0.0172, 0.6555, 0.4484], ["O", 0.7316, 0.4758, 0.8072], ["Al", 0.9926, 0.6217, 0.0539]]}, "structure_after_r2scan": {"lattice_angstrom": [[11.141, 0.014, -0.141], [0.014, 11.17, -0.132], [-0.141, -0.132, 10.727]], "sites_fractional": [["O", 0.5174, 0.4087, 0.0648], ["O", 0.973, 0.4473, 0.0575], ["O", 0.4239, 0.4428, 0.267], ["O", 0.0946, 0.256, 0.9753], ["Al", 0.4589, 0.156, 0.2615], ["O", 0.3559, 0.608, 0.0676], ["Al", 0.8537, 0.431, 0.9303], ["O", 0.4539, 0.5086, 0.5285], ["Al", 0.6557, 0.7171, 0.3117], ["O", 0.3332, 0.5133, 0.7714], ["O", 0.9479, 0.6887, 0.7118], ["O", 0.2912, 0.4033, 0.963], ["Al", 0.8407, 0.6455, 0.5301], ["N", 0.7036, 0.6122, 0.6269], ["Al", 0.8716, 0.0671, 0.8301], ["O", 0.3509, 0.18, 0.8332], ["Al", 0.3629, 0.3791, 0.1184], ["Al", 0.286, 0.5732, 0.9196], ["Al", 0.0348, 0.9306, 0.4336], ["Al", 0.2381, 0.844, 0.5835], ["Al", 0.3375, 0.348, 0.8079], ["Al", 0.7195, 0.2317, 0.3181], ["Al", 0.9313, 0.3704, 0.4661], ["Al", 0.2678, 0.697, 0.1735], ["O", 0.5332, 0.8062, 0.0459], ["Al", 0.2871, 0.0369, 0.4035], ["Al", 0.1406, 0.5841, 0.5127], ["O", 0.6422, 0.349, 0.5701], ["Al", 0.5797, 0.4245, 0.2199], ["O", 0.9538, 0.3868, 0.8067], ["O", 0.0382, 0.2307, 0.2405], ["Al", 0.3486, 0.5035, 0.3915], ["O", 0.0049, 0.7699, 0.9729], ["O", 0.5269, 0.0228, 0.1907], ["Al", 0.6836, 0.9919, 0.1833], ["O", 0.2997, 0.0058, 0.2363], ["Al", 0.4194, 0.1376, 0.9785], ["Al", 0.1796, 0.3591, 0.5849], ["O", 0.1236, 0.5513, 0.9201], ["O", 0.8393, 0.8196, 0.5294], ["O", 0.5691, 0.2697, 0.2812], ["O", 0.3988, 0.7899, 0.2186], ["Al", 0.0207, 0.6932, 0.2841], ["Al", 0.7546, 0.9461, 0.4474], ["N", 0.5405, 0.7323, 0.428], ["O", 0.3471, 0.3096, 0.6144], ["O", 0.3823, 0.216, 0.1206], ["O", 0.8543, 0.248, 0.4058], ["O", 0.2037, 0.3979, 0.1693], ["O", 0.9706, 0.4505, 0.3312], ["O", 0.1786, 0.3109, 0.7444], ["Al", 0.9906, 0.158, 0.3847], ["Al", 0.5239, 0.8661, 0.6644], ["O", 0.3772, 0.985, 0.9859], ["O", 0.6173, 0.9378, 0.5581], ["N", 0.4187, 0.1255, 0.4253], ["O", 0.8731, 0.4756, 0.5662], ["O", 0.2365, 0.0749, 0.612], ["N", 0.0631, 0.011, 0.0818], ["Al", 0.4098, 0.9212, 0.1346], ["O", 0.056, 0.2738, 0.5022], ["Al", 0.8843, 0.7521, 0.8649], ["Al", 0.1276, 0.0196, 0.7116], ["Al", 0.5963, 0.1935, 0.7879], ["O", 0.7422, 0.1375, 0.7785], ["Al", 0.657, 0.6282, 0.7938], ["Al", 0.1524, 0.9507, 0.2036], ["N", 0.515, 0.3469, 0.7896], ["Al", 0.1106, 0.3766, 0.2955], ["O", 0.7347, 0.3401, 0.9879], ["O", 0.1195, 0.6338, 0.1698], ["O", 0.5055, 0.7006, 0.6888], ["O", 0.8844, 0.1507, 0.9751], ["N", 0.2039, 0.4434, 0.4355], ["O", 0.5665, 0.5839, 0.9214], ["O", 0.7354, 0.4048, 0.2565], ["Al", 0.5621, 0.6289, 0.5458], ["O", 0.249, 0.6856, 0.5906], ["Al", 0.6309, 0.8689, 0.9404], ["Al", 0.3945, 0.7686, 0.3755], ["Al", 0.355, 0.6544, 0.7125], ["Al", 0.5979, 0.4197, 0.9223], ["O", 0.6058, 0.6069, 0.1941], ["O", 0.3006, 0.8805, 0.4427], ["O", 0.2167, 0.8313, 0.0924], ["Al", 0.4958, 0.3757, 0.6181], ["Al", 0.1279, 0.4051, 0.0221], ["O", 0.5296, 0.9078, 0.822], ["Al", 0.5143, 0.6509, 0.0646], ["O", 0.5141, 0.1244, 0.6607], ["O", 0.719, 0.9707, 0.0241], ["Al", 0.014, 0.5401, 0.7775], ["O", 0.6808, 0.0923, 0.4102], ["O", 0.7753, 0.6253, 0.3765], ["O", 0.7249, 0.758, 0.8662], ["Al", 0.7304, 0.1763, 0.0179], ["Al", 0.8389, 0.521, 0.2635], ["O", 0.1007, 0.5031, 0.6444], ["Al", 0.0522, 0.2622, 0.8167], ["O", 0.5758, 0.1596, 0.951], ["N", 0.0824, 0.8975, 0.5953], ["Al", 0.7381, 0.4512, 0.6441], ["O", 0.0104, 0.1179, 0.7597], ["O", 0.9057, 0.0185, 0.4232], ["Al", 0.0173, 0.161, 0.0809], ["O", 0.8967, 0.5907, 0.9068], ["Al", 0.359, 0.1566, 0.6629], ["O", 0.293, 0.6471, 0.3435], ["O", 0.1845, 0.9326, 0.839], ["O", 0.3181, 0.7259, 0.8565], ["Al", 0.9453, 0.8366, 0.6524], ["O", 0.7484, 0.141, 0.1811], ["O", 0.0678, 0.8431, 0.3005], ["Al", 0.1089, 0.8907, 0.9805], ["Al", 0.3516, 0.8868, 0.8522], ["O", 0.9, 0.6432, 0.1807], ["O", 0.8979, 0.909, 0.7931], ["O", 0.1245, 0.0522, 0.379], ["Al", 0.5559, 0.0808, 0.5056], ["O", 0.7145, 0.8721, 0.2938], ["O", 0.362, 0.883, 0.6805], ["O", 0.0144, 0.66, 0.4476], ["O", 0.7271, 0.4723, 0.8108], ["Al", 0.0013, 0.6162, 0.045]]}, "run_times": ["r²SCAN and HSE06 on the channel's crystal in our DFT code (4 atoms): 11 s on 16 vCPUs (Intel Xeon).", "melt and quench of the insulator on the channel with PET-MAD, 10 runs (310 atoms): 730 to 1,900 s each on 16 vCPUs (AMD EPYC, Intel Xeon).", "r²SCAN relaxation of the stack in our DFT code, 10 runs (400 atoms): 279 to 540 s each on 16 vCPUs (AMD EPYC, Intel Xeon).", "melt, quench and vibrations of the glass with PET-MAD, on its energy's gradient, 6 runs (124 atoms): 2,167 to 2,810 s each on 4 vCPUs (Intel Xeon).", "r²SCAN relaxation of the glass in our DFT code, 6 runs (124 atoms): 77 to 310 s each on 16 vCPUs (AMD EPYC).", "levels of the glass in our DFT code, once with HSE06 and twice with dielectric-dependent PBE0, 6 runs (124 atoms): 127 to 286 s each on 16 vCPUs (AMD EPYC, Intel Xeon)."]}